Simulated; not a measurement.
{"formula": "SrIn2F8", "space_group": "C2/m", "property": "Bader charges", "method": {"name": "r²SCAN, with Bader's analysis of the density", "program": "our DFT code", "known_error": "In our tests on over 100 crystals, our DFT code's and VASP's mean charges of an element differed by 0.01 e in the median, and by about 0.3 e at most, in perchlorates, where our DFT code's match a calculation with all the electrons."}, "notes": ["A Bader charge is not an oxidation state: in a salt it's usually smaller, and in an alloy it also counts how the atoms share the space.", "Our own script averages the atoms' charges, and gives any maximum of the density on a bond between two like atoms of a non-metal or metalloid to those atoms.", "The remaining notes are on the crystal's structure and ground state.", "The gap of a halide in r²SCAN is typically 25 to 35% too narrow, by our tests."], "values": {"mean_charges_e": {"Sr": 1.76, "In": 2.23, "F": -0.78}, "mean_basin_volumes_Å3": {"Sr": 16.0, "In": 10.5, "F": 12.1}}, "structure": {"cell": {"a": 6.665, "b": 9.965, "c": 4.093, "beta": 100.62}, "sites": [["Sr", "2a", 0, 0, 0], ["In", "4h", 0, 0.3235, 0.5], ["F", "4g", 0, 0.2543, 0], ["F", "4i", 0.387, 0, 0.2132], ["F", "8j", 0.1889, 0.1369, 0.5705]], "relaxed_in": "r²SCAN", "starting_structure": "a calculated one, made by putting other elements into a structure from the Materials Project or the Crystallography Open Database and relaxing it with the learned potential PET-OMat"}, "ground_state": {"method": "r²SCAN", "program": "our DFT code", "energy_above_hull_meV_per_atom": 0, "magnetic_order": "none"}, "run_times": {"this_property": ["Our DFT code, r²SCAN single point with Bader charges (11 atoms, 324 k-points): 17 s on 4 vCPUs (AMD EPYC)."]}}